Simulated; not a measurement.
{"formula": "Mg4RhAu3", "space_group": "P4/mmm", "property": "orbital make-up of the electronic states", "method": {"name": "r²SCAN, with Löwdin's projections of the states", "program": "our DFT code", "known_error": "In our tests on 61 crystals, our DFT code and VASP agreed within 0.05 eV on a centre and 1 point on a share nine times in ten, but another choice of orbitals often changes a share by 10 to 60% of itself, and typically moves a centre by 0.1 eV, or by 0.3 for an early metal's d and 0.7 for a metal's p."}, "notes": ["Our DFT code projects the states on free atoms' orbitals, made orthogonal by Löwdin's method, and our own script averages over energy, so counts and shares are approximate.", "A shell's centre is the mean energy of the middle 80% of its filled states, over all its element's atoms, and its marks are the means around their 10% and 90% points. Its count includes its share of the bonds, so a formally empty shell has one too.", "Energies are from the Fermi level, and states are counted down to −12 eV. A shell may have gaps between its marks, so its centre is a mean and needn't be a level. Weight in a distant band can pull a mark far out, and the centre too.", "Densities of states are of both spins, and are converged to about 5%, except beside narrow peaks and in dips. Those at the Fermi level are averaged over about 0.1 eV, so beside a steep edge they take in its tail.", "These states are calculated without spin–orbit coupling, which would split Au 5d."], "caution": "Some of these results are doubtful; see the notes after them.", "values": {"filled_shells": {"Rh 4d": {"electrons_per_atom": 8.9, "centre_eV": -1.97, "lower_mark_eV": -3.5, "upper_mark_eV": -1.0}, "Au 5d": {"electrons_per_atom": 9.8, "centre_eV": -5.05, "lower_mark_eV": -6.1, "upper_mark_eV": -3.9}}, "states_at_the_fermi_level_per_eV_per_atom": 0.28, "mean_states_per_eV_per_atom_in_ranges_from_the_fermi_level": {"−1.5 to 0 eV": 0.49, "−0.3 to 0 eV": 0.28, "0 to 0.3 eV": 0.26, "0 to 1.5 eV": 0.27}, "shares_at_the_fermi_level_percent": {"Rh 4d": 18, "Au 5d": 6, "the rest": 75}, "states_at_the_fermi_level_per_eV_per_atom_of_its_element": {"Rh 4d": 0.41, "Au 5d": 0.047}}, "structure": {"cell": {"a": 3.214, "c": 12.971}, "sites": [["Mg", "2g", 0, 0, 0.1114], ["Mg", "2g", 0, 0, 0.3702], ["Rh", "1c", 0.5, 0.5, 0], ["Au", "1d", 0.5, 0.5, 0.5], ["Au", "2h", 0.5, 0.5, 0.2396]], "relaxed_in": "r²SCAN", "starting_structure": "a calculated one from the Alexandria database"}, "ground_state": {"method": "r²SCAN", "program": "our DFT code", "energy_above_hull_meV_per_atom": 8, "magnetic_order": "none"}, "notes_on_the_results": {"notes": ["Within 1.5 eV of the Fermi level the density of states, per eV and atom and averaged over about 0.1 eV, is highest (0.90) at −1.25 eV. It stays above half of that from −2.03 to −0.88 eV, which reaches beyond those 1.5 eV. Within 1.5 eV of the Fermi level it is lowest (0.25) at +0.30 eV.", "The rest of the states lies in shells that aren't named, such as most elements' outer s, or in no orbital, as between the atoms. At the Fermi level it is so large that the named shells are a poor description. Most metals' empty p shells aren't projected on, so their neighbours' counts and shares take in part of that weight."]}, "run_times": {"this_property": ["Our DFT code, r²SCAN single point with density of states (8 atoms, 363 k-points, 2,000-point k-mesh for the density of states): 34 s on 4 vCPUs (AMD EPYC)."]}}